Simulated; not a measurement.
{"property": "hyperfine couplings of a paramagnetic defect, as ESR and ENDOR would see them", "host": "4H-SiC", "formula": "SiC", "defect": "P on a site of Si next to a vacancy of Si", "symbol": "P_Si–v_Si", "charge": -2, "spin_S": "1/2", "lies_on": "the hexagonal site of Si and the quasi-cubic site of Si", "method": "Every coupling is calculated by DFT, and not measured, in the plane-wave PAW program VASP 6.6.1 (a patched build), with the tensors as in Szász, Hornos, Marsman and Gali (Phys. Rev. B 88, 075202). Each is under its method's name: the screened hybrid HSE06; DD-PBE0, an unscreened hybrid with a share of 1/ε∞ = 0.151 of exact exchange (with ε∞ from r²SCAN in our DFT code); the meta-GGA r²SCAN; or the GGA PBEsol. With less exact exchange a trapped carrier tends to spread further. The cell has 160 sites, on r²SCAN's lattice from our DFT code, with the Γ point alone, a cutoff of 400 eV and the PAW files C, P_GW and Si_GW. The starting structure and the spin came from an earlier search over sites, shapes and spins, in r²SCAN and HSE06 in our DFT code. HSE06 relaxed it at that spin, aiming at forces under 0.05 eV/Å. Each method was then made self-consistent at that one structure and spin, from HSE06's orbitals. To show the one k-point's error, which is probably smaller in the hybrids, PBEsol was also run on a 2×2×2 Monkhorst–Pack mesh. The contact term includes VASP's perturbative term for the core's polarisation at C, which VASP finds with a GGA's potential in every method. It leaves out the frozen core's polarisation at P and Si. The calculation is scalar-relativistic, with no spin–orbit coupling, and so has no g shift and no orbital term. It has no vibrations either. Nuclear spins, moments and abundances are from EasySpin's table, after Stone (IAEA INDC(NDS)-0658 and 0650).", "lab_check": "For nuclei other than transition-metal guests' own, the method passed its check against 73 measured couplings of 45 centres: HSE06's median error in a coupling's size was 7%, with 65 within 30%. DD-PBE0's was 7%, r²SCAN's 10% and PBEsol's 19%. HSE06's median error in 16 measured quadrupole couplings' sizes was 8%, and 58 of 71 centres had the point group of their source's model. Signs weren't checked, and many of the measured values were read from abstracts or from others' tables. Another 8 measured centres have no finished calculation.", "known_error": "In tests in HSE06 on a few centres, the largest coupling of the atom with the most spin changed by up to 7% in a cell twice as large (5 centres, in SiC, AlN, Si₃N₄ and HfO₂), by up to 3% with a higher cutoff and finer grids (9 centres), and by under 1% when relaxed further (10). In the first two of those tests, weaker couplings changed by up to 11% and 6%. All of those were at the Γ point. For five more centres in smaller cells of InGaZnO₄, In₂O₃ and ZnO, three of them at a mean-value point, the higher cutoff and finer grids changed none by over 4%. In narrower gaps the spin reaches further, and the errors are larger: for Se⁺ in Si, in PBEsol, 512 sites on a mesh changed the nearest Si's coupling by about 20%, and a weaker one by over a factor of two. Each PAW file was tested on a few small radicals or free ions, against all-electron X2C in PySCF in the same functional, with the coupling's operator by our own code. Each isotope below has VASP's error in a for the worst test with s-like spin, and for the worst with pure p or d spin, whose a comes from polarisation alone, where there was such a test. Those errors are percentages of the all-electron HSE06 value, and a positive one lies on the side away from zero. With p or d spin, much of r²SCAN's and PBEsol's difference from HSE06 in a is this error in the core's treatment, so b and the atoms' spins compare the functionals more fairly. The field gradients weren't tested in that way. Quadrupole couplings of B, Zn, Ga, Ge and In may be somewhat off. Searching 61 defects again, with three times the random moves, found a lower state at 7 of their 183 stable charges (4%).", "definitions": "Couplings are for H = S·A·I, with the state's whole spin S, and include the sign of the isotope's magnetic moment. The isotropic part a is the contact term. The axial part b is half of the dipolar principal value of largest size, so an axial tensor has a + 2b along its axis and a − b across it. At g = 2, 28.0 MHz splits a line by 1 mT. Vzz is the electric field gradient's principal value of largest size, and η is |Vxx − Vyy|/|Vzz|. In the methods other than HSE06, b and Vzz are from the principal values whose axes lie nearest to HSE06's. An atom's spin is the net spin, in electrons, of all the space that is nearer to it than to any other atom, so a vacancy's is shared among its neighbours. The parts by angular momentum are those within its PAW sphere, which misses much of a diffuse orbital and can take in some of a neighbour's. Places are in Å from the defect's middle. They and the axes are in the Cartesian frame of the primitive cell below. A small v is a vacancy.", "structure_in_HSE06": {"in_words": "One P lies on a 4-fold site of Si, with 4 C at 1.70 to 1.85 Å. A 4-fold site of Si is empty, 3.07 Å from the P.", "atoms_as_element_x_y_z_spin": ["P 0.78 0.45 -1.24 0.00", "C 0.95 0.55 0.45 0.01", "C 2.25 -0.43 -1.91 0.00", "C 0.75 2.16 -1.91 0.00", "C -0.71 -0.42 -1.90 0.02", "C -0.79 -0.44 3.28 0.02", "C -0.79 -2.40 0.55 0.12", "C -2.49 0.53 0.55 0.66"]}, "spin_on_all_atoms_by_element": {"HSE06": {"C": 0.96, "P": 0.0, "Si": 0.04}, "DD-PBE0": {"C": 0.95, "P": 0.0, "Si": 0.05}, "r²SCAN": {"C": 0.97, "P": 0.0, "Si": 0.03}, "PBEsol": {"C": 0.93, "P": 0.0, "Si": 0.07}, "PBEsol on the mesh": {"C": 0.92, "P": 0.0, "Si": 0.08}}, "isotopes": {"³¹P": {"I": "1/2", "γ/2π_MHz/T": 17.251, "natural_abundance_percent": 100.0, "tests_on_radicals": {"with s-like spin": {"all_electron_a_in_HSE06_MHz": 1159, "VASP's_error_percent": {"HSE06": 2, "r²SCAN": -4, "PBEsol": 3}}, "with pure p spin": {"all_electron_a_in_HSE06_MHz": 131, "VASP's_error_percent": {"HSE06": 14, "r²SCAN": -21, "PBEsol": 31}}, "VASP's_error_in_b_in_HSE06_percent": -1}}, "¹³C": {"I": "1/2", "γ/2π_MHz/T": 10.708, "natural_abundance_percent": 1.07, "tests_on_radicals": {"with s-like spin": {"all_electron_a_in_HSE06_MHz": 288, "VASP's_error_percent": {"HSE06": 1, "r²SCAN": 9, "PBEsol": 5}}, "with pure p spin": {"all_electron_a_in_HSE06_MHz": 83.2, "VASP's_error_percent": {"HSE06": 5, "r²SCAN": 40, "PBEsol": 19}}, "VASP's_error_in_b_in_HSE06_percent": 3}}, "²⁹Si": {"I": "1/2", "γ/2π_MHz/T": -8.465, "natural_abundance_percent": 4.6832, "tests_on_radicals": {"with s-like spin": {"all_electron_a_in_HSE06_MHz": -416, "VASP's_error_percent": {"HSE06": 1, "r²SCAN": -5, "PBEsol": 2}}, "with pure p spin": {"all_electron_a_in_HSE06_MHz": -145, "VASP's_error_percent": {"HSE06": 3, "r²SCAN": -15, "PBEsol": 8}}, "VASP's_error_in_b_in_HSE06_percent": -1}}}, "about_the_shells": "No symmetry was imposed on the runs. The approximate point group has those of the crystal's operations that keep the nearby atoms within 0.07 Å (0.2 Å in a flexible network, if its bonds match), and the main spins and their couplings within 15%, in HSE06 or on a mesh if one was run. Spins and tensors are averaged over it, since the supercell and its k-point often have less symmetry than the defect. Where they split like nuclei by more than that, the group found is too low. A shell is the nuclei of one element that lie about as far from the defect's middle and whose principal values match within about 5% of the largest, by symmetry or by chance. Its values are their mean, and its place, neighbours and axis are those of one of them. Only the defect's own atoms, those with the most spin and the most strongly coupled are given, and none that lies nearly as close to the defect's image in the next cell. The values are for one frozen structure, whose spin can be gathered on fewer atoms than ESR finds. A real centre that hops or tunnels between like distortions shows their average, and one on another of the host's sites may differ.", "approximate_point_group": "C1", "shells": [{"nucleus": "³¹P", "count": 1, "role": "the defect's own", "place_Å": "0.78 0.45 -1.24", "from_the_nearest_atom_with_the_most_spin_Å": 3.73, "neighbours": "4 C at 1.70 to 1.85 Å", "spin_on_each_atom": {"HSE06": -0.001, "DD-PBE0": 0.0, "r²SCAN": 0.0, "PBEsol": 0.0, "PBEsol on the mesh": 0.0}, "isotropic_a_MHz": {"HSE06": -4.07, "DD-PBE0": -3.69, "r²SCAN": -3.88, "PBEsol": -3.28, "PBEsol on the mesh": -3.38}, "axial_b_MHz": {"HSE06": 0.52, "DD-PBE0": 0.46, "r²SCAN": 0.52, "PBEsol": 0.37, "PBEsol on the mesh": 0.44}, "principal_values_in_HSE06_MHz": [-4.82, -4.35, -3.04], "axis_of_b_in_HSE06": "0.82 -0.06 -0.57"}, {"nucleus": "¹³C", "count": 1, "role": "the one with the most spin in HSE06", "place_Å": "-2.49 0.53 0.55", "neighbours": "3 Si at 1.83 Å", "spin_on_each_atom": {"HSE06": 0.657, "DD-PBE0": 0.604, "r²SCAN": 0.627, "PBEsol": 0.497, "PBEsol on the mesh": 0.492}, "spin_in_its_sphere_in_HSE06": {"s": 0.027, "p": 0.326}, "isotropic_a_MHz": {"HSE06": 116, "DD-PBE0": 100, "r²SCAN": 152, "PBEsol": 74.2, "PBEsol on the mesh": 76.8}, "core's_part_of_a_in_HSE06_MHz": -65.6, "axial_b_MHz": {"HSE06": 57.3, "DD-PBE0": 53.4, "r²SCAN": 56.6, "PBEsol": 43.4, "PBEsol on the mesh": 42.5}, "principal_values_in_HSE06_MHz": [230, 58.5, 58.3], "axis_of_b_in_HSE06": "0.80 -0.51 0.32"}, {"nucleus": "¹³C", "count": 1, "place_Å": "-0.79 -2.40 0.55", "from_the_nearest_atom_with_the_most_spin_Å": 3.38, "neighbours": "3 Si at 1.78 to 1.79 Å", "spin_on_each_atom": {"HSE06": 0.115, "DD-PBE0": 0.15, "r²SCAN": 0.142, "PBEsol": 0.208, "PBEsol on the mesh": 0.164}, "spin_in_its_sphere_in_HSE06": {"s": 0.005, "p": 0.061}, "isotropic_a_MHz": {"r²SCAN": 34.6, "PBEsol": 33.0, "PBEsol on the mesh": 25.5}, "core's_part_of_a_in_HSE06_MHz": -12.4, "axial_b_MHz": {"PBEsol": 18.4, "PBEsol on the mesh": 14.2}, "principal_values_in_HSE06_MHz": [46.5, 13.5, 13.4], "axis_of_b_in_HSE06": "-0.19 0.95 0.23"}, {"nucleus": "²⁹Si", "count": 1, "place_Å": "-2.30 2.20 1.26", "from_the_nearest_atom_with_the_most_spin_Å": 1.83, "neighbours": "4 C at 1.83 to 1.90 Å", "spin_on_each_atom": {"HSE06": 0.006, "DD-PBE0": 0.007, "r²SCAN": 0.003, "PBEsol": 0.01, "PBEsol on the mesh": 0.01}, "spin_in_its_sphere_in_HSE06": {"s": -0.004, "p": -0.008, "d": 0.011}, "isotropic_a_MHz": {"HSE06": 33.1, "DD-PBE0": 28.9, "r²SCAN": 31.4, "PBEsol": 21.6, "PBEsol on the mesh": 18.8}, "axial_b_MHz": {"HSE06": 0.85, "DD-PBE0": 0.72, "r²SCAN": 0.76, "PBEsol": 0.37, "PBEsol on the mesh": 0.35}, "principal_values_in_HSE06_MHz": [34.8, 32.5, 32.0], "axis_of_b_in_HSE06": "0.74 -0.64 0.21"}, {"nucleus": "²⁹Si", "count": 1, "place_Å": "-2.30 0.44 -1.27", "from_the_nearest_atom_with_the_most_spin_Å": 1.83, "neighbours": "4 C at 1.83 to 1.91 Å", "spin_on_each_atom": {"HSE06": 0.014, "DD-PBE0": 0.014, "r²SCAN": 0.01, "PBEsol": 0.016, "PBEsol on the mesh": 0.017}, "spin_in_its_sphere_in_HSE06": {"s": -0.003, "p": -0.007, "d": 0.012}, "isotropic_a_MHz": {"HSE06": 30.8, "DD-PBE0": 26.6, "r²SCAN": 29.1, "PBEsol": 19.4, "PBEsol on the mesh": 19.2}, "axial_b_MHz": {"HSE06": 1.14, "DD-PBE0": 0.96, "r²SCAN": 1.11, "PBEsol": 0.7, "PBEsol on the mesh": 0.79}, "principal_values_in_HSE06_MHz": [33.1, 30.8, 28.5]}, {"nucleus": "²⁹Si", "count": 1, "place_Å": "-3.85 -0.47 1.25", "from_the_nearest_atom_with_the_most_spin_Å": 1.83, "neighbours": "4 C at 1.83 to 1.91 Å", "spin_on_each_atom": {"HSE06": 0.005, "DD-PBE0": 0.006, "r²SCAN": 0.002, "PBEsol": 0.008, "PBEsol on the mesh": 0.008}, "spin_in_its_sphere_in_HSE06": {"s": -0.003, "p": -0.008, "d": 0.01}, "isotropic_a_MHz": {"HSE06": 30.8, "DD-PBE0": 26.7, "r²SCAN": 29.2, "PBEsol": 20.1, "PBEsol on the mesh": 19.8}, "axial_b_MHz": {"HSE06": 0.66, "DD-PBE0": 0.5, "r²SCAN": 0.55, "PBEsol": 0.28, "PBEsol on the mesh": 0.28}, "principal_values_in_HSE06_MHz": [32.1, 30.2, 30.1], "axis_of_b_in_HSE06": "1.00 0.00 -0.02"}, {"nucleus": "¹³C", "count": 1, "place_Å": "-3.85 3.10 0.62", "from_the_nearest_atom_with_the_most_spin_Å": 2.92, "neighbours": "4 Si at 1.88 to 1.90 Å", "spin_on_each_atom": {"HSE06": 0.048, "DD-PBE0": 0.049, "r²SCAN": 0.049, "PBEsol": 0.052, "PBEsol on the mesh": 0.042}, "spin_in_its_sphere_in_HSE06": {"s": 0.003, "p": 0.029}, "isotropic_a_MHz": {"HSE06": 16.4, "DD-PBE0": 14.5, "r²SCAN": 19.4, "PBEsol": 11.8, "PBEsol on the mesh": 15.0}, "core's_part_of_a_in_HSE06_MHz": -5.87, "axial_b_MHz": {"HSE06": 5.59, "DD-PBE0": 5.77, "r²SCAN": 5.9, "PBEsol": 5.9, "PBEsol on the mesh": 4.59}, "principal_values_in_HSE06_MHz": [27.6, 10.8, 10.8], "axis_of_b_in_HSE06": "-0.62 0.79 -0.05"}, {"nucleus": "¹³C", "count": 1, "place_Å": "-5.41 0.43 0.62", "from_the_nearest_atom_with_the_most_spin_Å": 2.93, "neighbours": "4 Si at 1.87 to 1.91 Å", "spin_on_each_atom": {"HSE06": 0.031, "DD-PBE0": 0.03, "r²SCAN": 0.031, "PBEsol": 0.028, "PBEsol on the mesh": 0.03}, "spin_in_its_sphere_in_HSE06": {"s": 0.003, "p": 0.017}, "isotropic_a_MHz": {"HSE06": 17.1, "DD-PBE0": 15.5, "r²SCAN": 18.0, "PBEsol": 13.4, "PBEsol on the mesh": 14.2}, "core's_part_of_a_in_HSE06_MHz": -3.12, "axial_b_MHz": {"HSE06": 3.34, "DD-PBE0": 3.23, "r²SCAN": 3.4, "PBEsol": 2.97, "PBEsol on the mesh": 3.08}, "principal_values_in_HSE06_MHz": [23.8, 13.9, 13.7], "axis_of_b_in_HSE06": "0.98 -0.20 0.07"}], "agreement_between_methods": {"about": "Each is against HSE06. The overlap is 1 − Σ|s − s′|/Σ(|s| + |s′|) over all atoms, and is 1 where their spins are the same. The counts and the mean are over the shells above that have a principal value of 5 MHz or more in HSE06, and the mean is of the changes' sizes, in the principal value whose axis lies nearest to that of HSE06's largest.", "DD-PBE0": {"overlap_of_the_atoms'_spins": 0.94, "shells_with_the_same_sign_of_a": "7 of 7", "same_strongest_shell": true, "mean_change_in_the_largest_principal_value_percent": 12}, "r²SCAN": {"overlap_of_the_atoms'_spins": 0.96, "shells_with_the_same_sign_of_a": "7 of 7", "same_strongest_shell": true, "mean_change_in_the_largest_principal_value_percent": 12}, "PBEsol": {"overlap_of_the_atoms'_spins": 0.83, "shells_with_the_same_sign_of_a": "7 of 7", "same_strongest_shell": true, "mean_change_in_the_largest_principal_value_percent": 32}}, "host_crystal": {"space_group": "P6_3mc", "primitive_cell_Å": ["3.0779 0.0000 0.0000", "-1.5390 2.6655 0.0000", "0.0000 0.0000 10.0772"], "supercell_matrix": [[0, 4, 0], [2, -1, -1], [-5, -2, 0]], "nearest_image_Å": 12.3}, "run_times": ["a rough start in PBEsol or PBEsol+U, an HSE06 relaxation, and the couplings in HSE06 and then in the three other methods, and in PBEsol on a mesh, in VASP (159 atoms): 2,536 s on 16 vCPUs (Intel Xeon)."]}